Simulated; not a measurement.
{"formula": "NbNiIn", "space_group": "F-43m", "property": "second-order optical susceptibility", "method": {"name": "r²SCAN perturbation theory to third order, for the electrons at low frequency with the ions held", "program": "The DFT code, with our own scripts for the figures over directions", "known_error": "The error of these figures isn't known, since our tests against measurement counted no such run."}, "notes": ["The response has local fields but no excitons, and keeps r²SCAN's own gap, which is about 0.3 eV on its k-mesh, though a mesh can miss the band edges.", "A direction in square brackets is a lattice vector's.", "The remaining notes are on the crystal's structure and ground state.", "In an intermetallic compound, boride, carbide or silicide of a transition metal, the gap in r²SCAN can be too wide as well as too narrow."], "caution": "Some of these results are doubtful; see the notes after them.", "structure": {"cell": {"a": 5.959}, "sites": [["Nb", "4a", 0, 0, 0], ["Ni", "4c", 0.25, 0.25, 0.25], ["In", "4b", 0.5, 0.5, 0.5]], "relaxed_in": "r²SCAN", "starting_structure": "a calculated one from the Alexandria database"}, "values": {"powder_d_pm_per_V": null, "largest_d_with_pump_and_harmonic_polarised_alike_pm_per_V": null}, "ground_state": {"method": "r²SCAN", "program": "dft", "energy_above_hull_meV_per_atom": 52, "magnetic_order": "none"}, "notes_on_the_results": {"notes": ["This run failed a check, so its figures are only in these notes, as calculated, and aren't given as values. In r²SCAN the gap is only 0.26 eV, under our limit of 0.3 eV, below which a response of third order may be far off. In r²SCAN the least direct gap is only 0.26 eV, under our limit of 0.7 eV, below which a response of third order depends strongly on the gap, and may not be converged.", "d = χ⁽²⁾/2 in pm/V, with x, y and z along a, b and c: d₁₄ = −2923, and symmetry gives the rest.", "Kurtz and Perry's root mean square over orientations, as for a powder, is 2470 pm/V. With the pump and its harmonic polarised alike, d reaches 3375 pm/V, along [111].", "The electrons' refractive index at low frequency is 5.681. Miller's ratio, the powder's d over the cube of the mean susceptibility of 31.3, is 0.081 pm/V. The run bounds its own numerical error at 0.16 pm/V in an entry of d."]}, "run_times": {"this_property": ["r²SCAN DFPT Raman tensors and χ⁽²⁾ with their ground state (3 atoms, 6×6×6 k-mesh, 10×10×10 k-mesh for the density and further k-points of its own for the field's response): 2.4 min on 16 vCPUs (AMD EPYC)."]}}